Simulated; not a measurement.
{"formula": "BeZnGe2As4", "space_group": "I-4", "property": "point defect", "of": {"defect": "interstitial H"}, "method": {"name": "HSE06 supercell at one k-point, with the atoms held where r²SCAN left them after a search in PBEsol, and corrected for its size", "program": "VASP 6.6.1, with our DFT code for the band gap and the permittivities, our DFT code for the step to the valence-band top, and pydefect 0.10.1 for the correction", "known_error": "Hydrogen's levels were 0.09 eV from measured ones on average in eight semiconductors. Any check of this hybrid's levels against measurement, here or in the notes, used r²SCAN's step from the supercell's highest filled level to the valence-band top. None was repeated with the hybrid's own step, which is used here. That step is calculated in our DFT code, and is taken to be the same in VASP."}, "notes": ["Charges from +1 to −1 were calculated, in a supercell of 48 atoms whose images lie 10.3 Å apart. There, at one mean-value k-point, away from Γ, VASP relaxed ten defect structures with PBEsol, and then, with r²SCAN, the best at each charge that the defect held. A relaxation stops, often at its first step in the second functional, once it is predicted to gain under 4 meV more in the first or 8 meV in the second, and that gain is counted. One that runs out of steps may have up to 50 meV left. The size correction (after Kumagai and Oba) uses a static permittivity of 13.4 to 13.7 by axis.", "Only its likeliest places were calculated, so a lower one may have been missed. Only the nearest neighbours are listed, so longer bonds may be left out."], "values": {"host_band_gap_eV": 1.3, "stable_charges": [1, -1], "transition_levels": [{"charges": "+1/-1", "above_valence_band_eV": 0.88, "below_conduction_band_eV": 0.42}]}, "structure": {"cell": {"a": 5.53, "c": 11.049}, "sites": [["Be", "2a", 0, 0, 0], ["Zn", "2c", 0, 0.5, 0.25], ["Ge", "2b", 0, 0, 0.5], ["Ge", "2d", 0, 0.5, 0.75], ["As", "8g", 0.2363, 0.2369, 0.12]], "relaxed_in": "r²SCAN", "starting_structure": "a calculated one from the Open Quantum Materials Database"}, "ground_state": {"method": "r²SCAN", "program": "our DFT code", "energy_above_hull_meV_per_atom": 9, "magnetic_order": "none"}, "notes_on_the_results": {"notes": ["VASP then ran HSE06 on two of the defect's structures and on the perfect cell, with the atoms held. Those are the states that were stable in r²SCAN or might become so, and the hybrid hasn't tested any other charge. The valence-band top is the perfect cell's highest level, moved by HSE06's own step from its k-point to the true top, and the gap of 1.3 eV is HSE06's by our DFT code. The step from the perfect cell's highest filled level to the valence-band top is 0.25 eV, by two HSE06 runs in our DFT code on r²SCAN's structures: the perfect supercell at its one k-point, and the crystal's own cell on a k-mesh. Having only one k-point shifts that level, usually downwards through the exact exchange, and counting the step from it cancels that error.", "As the Fermi level rises through the gap, the defect's charge goes from +1 to −1. (+1/−1) lies 0.88 eV above the valence-band top and 0.42 eV below the conduction-band bottom. It takes more than one electron at once (negative U), and there the charge 0 lies 0.40 eV higher by a hydrogen-like estimate.", "Counting from the valence-band top, the study from r²SCAN's energies, in the same gap, has (+1/−1) at 0.84 eV.", "At a charge of +1, it has 1 As at 1.53 Å and 1 Zn at 1.83 Å. At a charge of −1, it has 1 As at 1.60 Å.", "The remaining notes are on the crystal's structure and ground state.", "At its size, the gap in r²SCAN is typically 20 to 40% too narrow, by our tests, and can be under half the real one."]}, "run_times": {"this_property": ["Our DFT code, r²SCAN single point (8 atoms, 4×4×4 k-mesh): 8 s on 4 vCPUs (AMD EPYC).", "Our DFT code, HSE06 single point with band energies (8 atoms, 5×5×5 k-mesh, bands at 3 k-points): 98 s on 16 vCPUs (AMD EPYC).", "Our DFT code, r²SCAN single point with band energies (8 atoms, 128 k-points, bands at 4 k-points): 11 s on 4 vCPUs (AMD EPYC).", "Our DFT code, r²SCAN DFPT Γ-point phonons, permittivity and Born charges with their ground state (8 atoms, 128 k-points, 432-point k-mesh for the density and further k-points of its own for the field's response): 2.1 min on 16 vCPUs (AMD EPYC).", "pydefect, finite-size charge corrections, 12 runs: 2 to 3 s each on 4 vCPUs (AMD EPYC), summing to 30 s.", "Our DFT code, HSE06 single point of the perfect supercell for the step to the valence-band top (48 atoms, 1 k-point): 8 s on 16 vCPUs (Intel Xeon).", "Our DFT code, HSE06 single point with band edges for the step to the valence-band top (8 atoms, 125 k-points): 17 s on 16 vCPUs (Intel Xeon).", "Its runs, timed or not, include those on the perfect crystal, and the semilocal search for the defect's structures."]}}